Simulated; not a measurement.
{"formula": "RbNpAu2Sb2", "space_group": "P-3m1", "property": "magnetic ground state among collinear orders", "method": {"name": "r²SCAN+rVV10", "program": "dft", "known_error": "On compounds of Ce, Yb and the actinides in our tests, it told rightly whether a magnet has a net moment or is an antiferromagnet in 29 of 41, and gave moments to 30 of 43 that have no magnetic order."}, "notes": ["The moments are spins alone, and a site's is that within a sphere whose radius is about 0.4 of its atom's shortest bond.", "The values with spin–orbit coupling rest on a further run, with no atom moved and the spins started along c. All the others leave it out. A small change in an actinide's spin doesn't show that the coupling matters little.", "The polarisation is averaged over about 0.1 eV.", "A partly filled 5f shell has several states in r²SCAN, and a calculation can end in one that is up to 0.1 eV per atom above the lowest, with another gap and another ranking of the magnetic orders. In our tests, r²SCAN's volumes for metals with moments on uranium, plutonium or americium ran from 6% too small to 15% too large.", "The moments on neptunium are the spins alone, without the orbital moment, which opposes the spin and is usually as large or larger. The real moments on neptunium, and their order, may be quite different, and in many such metals they vanish.", "DFT can miss strong correlation in the 5f bands of neptunium, so the real states at the Fermi level may be quite different.", "r²SCAN+rVV10 can give a metal moments that are too large, or that the real one lacks, and can choose the wrong order."], "caution": "Some of these results are doubtful; see the notes after them.", "values": {"magnetic_order": "ferromagnetic", "kind_of_order_is_decided_in_this_method": false, "net_moment_μB_per_formula_unit": 4.07, "magnetisation_T": 0.27, "site_moments_μB": {"Np": 3.85}, "spin_polarisation_at_fermi_level_percent": 63, "with_spin_orbit": {"sizes_of_spin_moments_μB": {"Np": 3.7}, "net_spin_moment_μB_per_formula_unit": 3.92}, "without_it_on_the_same_k_points": {"sizes_of_spin_moments_μB": {"Np": 3.85}, "net_spin_moment_μB_per_formula_unit": 4.04}, "list_of_orders": [{"order": "spins opposed in none of the Np–Np pairs at 4.66 Å and all at 9.33 Å", "energy_meV_per_magnetic_atom": -0.2}, {"order": "parallel spins", "energy_meV_per_magnetic_atom": 0}, {"order": "spins opposed in 1/3 of the Np–Np pairs at 4.66 Å and all at 9.33 Å", "energy_meV_per_magnetic_atom": 0.6}, {"order": "spins opposed in 2/3 of the Np–Np pairs at 4.66 Å and all at 9.33 Å", "energy_meV_per_magnetic_atom": 4.4}]}, "structure": {"cell": {"a": 4.659, "c": 9.333}, "sites": [["Rb", "1a", 0, 0, 0], ["Np", "1b", 0, 0, 0.5], ["Au", "2d", "1/3", "2/3", 0.3133], ["Sb", "2d", "1/3", "2/3", 0.7224]], "relaxed_in": "r²SCAN+rVV10", "starting_structure": "a calculated one from the Alexandria database"}, "ground_state": {"method": "r²SCAN+rVV10", "program": "dft", "energy_above_hull_meV_per_atom": 0}, "notes_on_the_results": {"notes": ["By their coarse meshes of k-points, the list's energies can be several meV off.", "The magnetic order is undecided, since the lowest states are too close to rank with confidence. One of them has opposed spins and no net moment, and the values are for another.", "No state is clearly lower than this one, of those found from six collinear starts. The list's distances and energies, per Np, are from rougher runs with fewer k-points, on the structure relaxed from parallel spins. With the full k-points, and relaxed only where that promised a gain, the best other state lies 0.2 meV per Np lower. That is so slight that parallel spins are shown by convention. The list leaves out further states, from +149 up."]}}